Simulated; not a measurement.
{"formula": "FeB", "space_group": "Pnma", "property": "relaxed structure and ground state", "method": {"name": "LAK", "program": "VASP 6.6.1", "in_general": "The crystal is relaxed with density functional theory in VASP, a plane-wave PAW code, using LAK, a meta-GGA functional, with spin. DFT starts from a learned potential's guess (PET-MAD or PET-OMat) where that lies near the starting structure, and from the starting structure too where the guess goes far. A few collinear magnetic orders are tried wherever a moment survives, and the relaxation keeps the starting symmetry unless such an order lowers it. All this is at 0 K, for perfectly ordered crystals, without zero-point energy, spin–orbit coupling, a Hubbard U or long-range dispersion forces. VASP gives the energies, forces and stresses, and our own optimiser moves the atoms and the cell, with the stress corrected for the finite cutoff."}, "caution": "Some of these results are doubtful; see the notes after them.", "values": {"volume_Å3_per_atom": 8.85, "density_g_per_cm3": 6.25, "formation_energy_eV_per_atom": -0.112, "band_gap_eV": 0.0, "magnetic_order": "ferromagnetic", "net_spin_moment_μB_per_formula_unit": 2.69, "largest_atomic_spin_moment_μB": 2.79}, "structure": {"cell": {"a": 5.668, "b": 2.966, "c": 4.21}, "sites": [["Fe", "4c", 0.1723, 0.25, 0.1141], ["B", "4c", 0.0303, 0.25, 0.5969]], "relaxed_in": "LAK", "starting_structure": "a measured one from the Crystallography Open Database", "before_relaxation": {"space_group": "Pnma", "cell": {"a": 5.502, "b": 2.948, "c": 4.06}, "sites": [["Fe", "4c", 0.1771, 0.25, 0.1199], ["B", "4c", 0.0363, 0.25, 0.6141]]}}, "measured": ["Measured at 300 K: a = 5.502 Å, b = 2.948 Å and c = 4.060 Å (Bocarsly et al., Chemistry of Materials, 2019; COD 4003012). The relaxed volume is 7.5% larger. In the measured cell, the relaxed fractional coordinates put every atom within 0.08 Å of its measured place. One B atom's 2 nearest B in the measured crystal lie at a mean of 1.79 Å, and in the relaxed one the same atoms lie at a mean of 1.73 Å. Either the calculation or the measurement may be at fault, since published coordinates are often much less sure than the cell."], "notes_on_the_results": {"notes": ["Relaxed FeB: space group Pnma, 8 atoms in the primitive cell, 8.85 Å³ per atom, 6.25 g/cm³", "Neighbours: Fe has 7 B at 2.19 to 2.32 Å and 6 Fe (2 at 2.63 and 4 at 2.72 Å). B has 2 B at 1.73 Å (118° apart) and 7 Fe at 2.19 to 2.32 Å.", "Formation energy: −0.112 eV per atom, from ferromagnetic bcc Fe (space group Im-3m) and α-rhombohedral B (space group R-3m).", "Magnetism: undecided, since the lowest states are too close to rank with confidence. One has opposed spins and no net moment, and the results here are for another, which is ferromagnetic, with a net moment of 2.69 μB per formula unit (μ₀M = 1.774 T). The moments within atomic spheres, whose radii are about 0.4 of each atom's shortest bond and so grow with it, are Fe 2.79 μB.", "This is the lowest state found from 15 collinear starts. On the structure relaxed from parallel spins, rougher runs with fewer k-points give the states these energies in meV per Fe, by the share of Fe–Fe pairs that are opposed: parallel, 0; none at 2.64 Å, half at 2.72 Å and all at 4.06 Å, +29; none at 2.64 Å, half at 2.72 Å and none at 4.06 Å, +42; none at 2.64 Å, all at 2.72 Å and none at 4.06 Å, +74; all at 2.64 Å, none at 2.72 Å and all at 4.06 Å, +148. With each relaxed and with the full k-points, the best other state lies 1.0 meV per Fe higher. The list leaves out further states, from +50 up.", "Band gap (LAK): none, so it is a metal. The density of states at the Fermi level, averaged over about 0.1 eV, is 0.43 per eV per atom. Its spin polarisation is 13%, in favour of the minority spin."]}, "run_times": {"this_calculation": ["VASP, LAK single point, 11 runs (light settings): from 62 s (8 atoms, 72 k-points, spin-polarised) to 12 min (16 atoms, 160 k-points, spin-polarised) on 4 vCPUs (AMD EPYC), summing to 47 min.", "VASP, LAK single point, 10 runs (spin-polarised): from 5.3 min (8 atoms, 630 k-points) to 15 min (16 atoms, 336 k-points) on 16 vCPUs, summing to 88 min.", "The learned potential PET-OMat, finite-difference Hessian to precondition DFT's relaxation, 6 runs: from 11 s (8 atoms) to 14 s (16 atoms) on 4 vCPUs (AMD EPYC), summing to 73 s.", "VASP, LAK relaxation, 6 runs (spin-polarised): from 12 min (8 atoms, 280 k-points, 7 steps) to 57 min (16 atoms, 144 k-points, 9 steps) on 16 vCPUs, summing to 3.2 h.", "VASP, LAK single point with band energies (8 atoms, 630 k-points, bands at 290 k-points, spin-polarised): 10 min on 16 vCPUs (Intel Xeon).", "Together these used 80 vCPU-hours."]}}